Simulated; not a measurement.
{"material": "amorphous SiO₂/largely crystalline HfO₂ with an oxide layer of Be, at 3.6×10¹⁴ cations/cm²", "family": "thinner and thicker dipole layers between amorphous silica and largely crystalline hafnia", "design": {"dopant": "Be", "codopant": null, "share": 50, "cations": 4}, "added_cations_1e14_per_cm2": {"Be": 3.63}, "method": "Learned potentials made this structure. NEP89 quenched the two films, and PET-MAD relaxed them, and then, with every mass set to 25 u, melted the middle of the stack at 5000 K, held it at 3200 K for 4.5 ps, cooled it to 1400 K in 9 ps and then to 100 K, and relaxed it. r²SCAN at 500 eV (PAW, Γ point, dipole correction) then relaxed it for up to 12 steps, towards 0.12 eV/Å. Atoms tagged 0 stayed where the potentials put them, and those tagged 2 moved as one body. The undoped stacks' and crystalline oxides' values were calculated beforehand in the DFT code, with the same PAW files. A threshold shift is the vacuum step of a blank, which is the same stack with a layer of HfO₂, less this stack's. The blank's layer has as many cations as this one. What HSE06 adds to the blank is taken from a blank with eight. No cell was tested for whether bonds still join the silica to the hafnia.", "check_against_measurements": "At this dose the method failed its check. With La, Al and Y, mean shifts from the blank were 0.165 V off, where predicting no shift gives 0.166, though the three came out in the measured order. From the stack with no layer, which wasn't the check's zero, they were 0.05 V off. The measured values were interpolated or scaled from other doses, and the other elements and quantities are unchecked at this one. No measured shift was compared for Be.", "limits": "There is no silicon channel, gate metal or fixed charge, and the layer was put at the interface by hand. The potentials have no explicit long-range electrostatics. PET-MAD's energies favour large dipoles more than r²SCAN's do, so it probably exaggerates differences between layers. The slab's free faces can set its gap. The melt's height is fixed by an assumed volume for each oxide, which the added thickness mostly repeats.", "note": "This is one small glass. Its step scatters from glass to glass by 0.6 to 1.2 V, depending on the layer, so only the mean of many is a prediction. A state's shares are as the DFT code divides it among the atoms, and another division would give other shares.", "zero_of_the_shifts": "The blank only adds HfO₂ to HfO₂, which should shift nothing, yet its vacuum step lies 0.21 ± 0.05 V from that of the stack with no layer, for an unknown cause. So the zero of these shifts is unsure by about that much, and those from the blank were mostly more negative than the measured ones.", "threshold_shift_of_all_cells_V": {"mean": 0.007, "standard_error": 0.064, "cells": 128, "mean_from_the_stack_with_no_layer": 0.22}, "r2SCAN": {"vacuum_step_hafnia_less_silica_eV": -2.051, "slab_gap_eV": 4.075, "highest_filled_state_shares": {"O": 0.95, "Si": 0.02, "Hf": 0.03, "Be": 0.0}, "lowest_empty_state_shares": {"O": 0.4, "Si": 0.0, "Hf": 0.59, "Be": 0.02}, "threshold_shift_V": 0.413, "largest_force_left_eV_per_angstrom": 0.098, "dopants": {"Be": {"effective_coordination_number": 2.99, "oxygen_bond_angstrom": 1.57, "share_of_its_oxygens_on_Si": 0.08, "share_of_its_oxygens_on_Hf": 1.0}}, "Si_O_Si_bridges": 44, "oxygens_on_one_Si": 8, "O_O_bonds": 0}, "HSE06_on_that_structure": {"vacuum_step_hafnia_less_silica_eV": -2.197, "slab_gap_eV": 5.137}, "structure_from_the_learned_potentials": {"cell_angstrom": [10.5, 10.5, 27.0], "elements": "O O Si O Si O Si O O O O Si O Si O O Si O O O O O O Si O O O O Si O O O Si Si Si O O Si O O Si O Si O O Si Si O O Si O Si Si O Si Si O O O O O O O O O O O Si O O Si Si O O Hf Hf O O O Hf Hf O O O O Hf Hf O Hf O Hf Hf O O O O O O O Hf Hf O O O O O O O O O Hf Hf O O O Hf Hf O O Hf O Hf O O O O Hf O Hf Hf O Hf Hf O O O O O Hf O Hf O O O Be Be O O Be O O Be", "tags": "00001100111011010101000000110000100001011011001110101111010001100100101011122122111212212221211121221111211112211212122221222111222112221212122111111111", "positions_angstrom": [[2.664, 7.051, 7.48], [5.564, 3.476, 7.952], [6.219, 0.589, 6.982], [2.446, 10.055, 8.892], [3.993, 4.217, 11.863], [8.183, 10.343, 10.319], [6.163, 3.412, 6.451], [1.375, 8.033, 5.448], [6.601, 6.289, 9.902], [4.644, 5.715, 11.799], [9.75, 9.423, 12.335], [8.824, 4.387, 7.269], [6.081, 7.884, 11.715], [4.987, 0.159, 11.856], [7.292, 1.156, 8.094], [0.876, 5.498, 10.29], [5.41, 6.345, 5.958], [4.139, 7.181, 9.789], [6.736, 7.254, 5.648], [0.209, 10.41, 10.022], [0.376, 8.959, 7.699], [8.032, 5.595, 7.949], [9.531, 3.603, 8.51], [0.558, 3.048, 8.532], [3.46, 4.846, 8.53], [6.916, 9.828, 6.247], [4.402, 3.857, 13.442], [5.737, 0.569, 10.42], [0.179, 8.973, 6.101], [4.008, 6.889, 5.264], [3.392, 2.081, 8.552], [5.607, 4.732, 5.634], [0.959, 4.1, 11.096], [7.649, 8.38, 6.439], [3.836, 6.4, 8.407], [9.908, 4.815, 6.129], [5.872, 1.86, 5.985], [9.571, 10.486, 11.142], [5.21, 6.528, 7.556], [1.053, 8.026, 10.126], [8.791, 2.721, 11.768], [7.77, 8.082, 8.05], [5.357, 6.784, 10.809], [9.164, 6.989, 9.871], [9.162, 8.438, 5.802], [3.307, 0.58, 7.93], [7.849, 6.775, 8.996], [9.653, 1.373, 11.946], [9.975, 3.864, 11.73], [0.934, 4.253, 6.023], [2.342, 4.123, 11.958], [4.21, 3.451, 8.816], [7.198, 1.028, 9.791], [3.867, 9.452, 11.994], [1.025, 9.332, 9.148], [6.277, 8.509, 13.195], [0.987, 2.714, 5.402], [4.48, 3.516, 10.462], [1.383, 4.032, 7.553], [1.86, 5.415, 5.39], [4.829, 0.07, 7.678], [1.156, 2.919, 10.001], [7.778, 2.415, 10.492], [2.594, 0.757, 6.474], [7.766, 3.491, 6.47], [7.897, 3.071, 13.062], [0.278, 0.039, 5.594], [2.464, 6.873, 5.86], [5.04, 7.922, 14.145], [0.528, 1.597, 7.783], [0.057, 6.845, 10.652], [1.073, 1.298, 6.253], [4.287, 1.495, 12.395], [4.965, 0.182, 18.119], [5.759, 7.016, 16.061], [2.438, 8.761, 21.316], [0.967, 8.764, 19.922], [7.737, 2.504, 16.299], [8.938, 8.772, 19.715], [2.44, 1.76, 21.315], [8.832, 8.532, 17.522], [7.678, 10.332, 17.387], [2.934, 8.342, 15.813], [1.292, 0.013, 21.736], [6.152, 10.119, 12.938], [2.439, 5.258, 21.313], [10.355, 3.511, 20.2], [1.594, 5.433, 16.221], [7.692, 5.263, 21.3], [3.737, 7.01, 21.685], [5.102, 7.012, 20.21], [3.73, 1.946, 17.587], [3.736, 0.011, 21.69], [9.929, 8.364, 15.821], [7.479, 7.254, 16.995], [0.099, 1.619, 16.525], [8.938, 1.762, 19.718], [4.744, 3.625, 18.12], [0.97, 5.26, 19.917], [5.1, 0.012, 20.212], [3.316, 5.269, 17.598], [7.663, 8.05, 13.905], [2.307, 7.239, 17.916], [10.04, 6.788, 18.011], [3.684, 8.766, 19.73], [4.397, 1.954, 15.75], [9.611, 4.542, 15.245], [2.386, 0.156, 17.474], [1.267, 7.815, 14.067], [6.214, 8.763, 19.916], [5.103, 3.511, 20.209], [7.87, 3.836, 14.852], [9.895, 3.747, 17.999], [6.216, 1.76, 19.923], [4.82, 6.916, 17.942], [10.357, 7.012, 20.198], [3.634, 8.918, 17.602], [8.989, 7.015, 21.668], [6.546, 0.01, 21.734], [7.691, 8.763, 21.301], [8.942, 5.264, 19.715], [1.2, 7.329, 16.214], [1.292, 3.512, 21.736], [8.987, 0.015, 21.678], [3.688, 1.759, 19.729], [6.441, 5.224, 14.882], [3.056, 8.806, 13.759], [2.661, 0.09, 14.252], [7.694, 1.761, 21.305], [10.354, 0.015, 20.203], [3.736, 3.507, 21.685], [9.709, 8.026, 13.609], [8.883, 1.585, 17.575], [6.216, 5.263, 19.915], [6.547, 3.515, 21.731], [1.294, 7.009, 21.731], [1.703, 2.911, 14.553], [8.987, 3.513, 21.671], [0.712, 3.586, 16.059], [3.688, 5.258, 19.729], [3.355, 1.946, 14.106], [0.97, 1.763, 19.92], [6.548, 7.014, 21.729], [5.41, 8.988, 16.505], [9.517, 5.269, 18.239], [0.893, 0.472, 17.27], [4.257, 5.497, 15.832], [10.193, 10.33, 18.077], [4.938, 4.773, 14.618], [10.137, 6.742, 12.211], [2.274, 3.368, 17.482], [6.142, 10.109, 17.238]]}, "structure_after_r2SCAN": {"cell_angstrom": [10.5, 10.5, 27.0], "elements": "O O Si O Si O Si O O O O Si O Si O O Si O O O O O O Si O O O O Si O O O Si Si Si O O Si O O Si O Si O O Si Si O O Si O Si Si O Si Si O O O O O O O O O O O Si O O Si Si O O Hf Hf O O O Hf Hf O O O O Hf Hf O Hf O Hf Hf O O O O O O O Hf Hf O O O O O O O O O Hf Hf O O O Hf Hf O O Hf O Hf O O O O Hf O Hf Hf O Hf Hf O O O O O Hf O Hf O O O Be Be O O Be O O Be", "tags": "00001100111011010101000000110000100001011011001110101111010001100100101011122122111212212221211121221111211112211212122221222111222112221212122111111111", "positions_angstrom": [[2.664, 7.051, 7.48], [5.564, 3.476, 7.952], [6.219, 0.589, 6.982], [2.446, 10.055, 8.892], [4.048, 4.336, 11.806], [8.153, 10.442, 10.347], [6.163, 3.412, 6.451], [1.375, 8.033, 5.448], [6.622, 6.308, 9.901], [4.699, 5.835, 11.781], [9.774, 9.548, 12.292], [8.824, 4.387, 7.269], [6.099, 8.058, 11.568], [4.958, 0.331, 11.727], [7.292, 1.156, 8.094], [0.933, 5.592, 10.248], [5.41, 6.345, 5.958], [4.139, 7.228, 9.757], [6.736, 7.254, 5.648], [0.18, 10.497, 9.962], [0.376, 8.959, 7.699], [8.032, 5.595, 7.949], [9.531, 3.603, 8.51], [0.558, 3.048, 8.532], [3.46, 4.846, 8.53], [6.916, 9.828, 6.247], [4.455, 3.997, 13.381], [5.713, 0.728, 10.313], [0.179, 8.973, 6.101], [4.008, 6.889, 5.264], [3.392, 2.081, 8.552], [5.607, 4.732, 5.634], [1.006, 4.191, 11.042], [7.649, 8.38, 6.439], [3.836, 6.4, 8.407], [9.908, 4.815, 6.129], [5.872, 1.86, 5.985], [9.569, 10.604, 11.103], [5.21, 6.528, 7.556], [1.034, 8.118, 10.156], [8.813, 2.853, 11.677], [7.77, 8.082, 8.05], [5.383, 6.882, 10.755], [9.184, 6.992, 9.84], [9.162, 8.438, 5.802], [3.307, 0.58, 7.93], [7.862, 6.779, 8.984], [9.667, 1.503, 11.887], [10.005, 3.984, 11.647], [0.934, 4.253, 6.023], [2.399, 4.233, 11.888], [4.21, 3.451, 8.816], [7.202, 1.123, 9.759], [3.852, 9.626, 11.834], [1.004, 9.386, 9.136], [6.261, 8.709, 13.038], [0.987, 2.714, 5.402], [4.542, 3.604, 10.434], [1.383, 4.032, 7.553], [1.86, 5.415, 5.39], [4.829, 0.07, 7.678], [1.184, 2.97, 9.992], [7.796, 2.52, 10.419], [2.594, 0.757, 6.474], [7.766, 3.491, 6.47], [7.917, 3.241, 12.956], [0.278, 0.039, 5.594], [2.464, 6.873, 5.86], [5.004, 8.138, 13.958], [0.528, 1.597, 7.783], [0.067, 6.903, 10.631], [1.073, 1.298, 6.253], [4.246, 1.664, 12.253], [5.031, 0.484, 17.892], [5.815, 7.298, 15.836], [2.496, 9.076, 21.084], [1.026, 9.078, 19.69], [7.777, 2.846, 16.136], [8.996, 9.087, 19.483], [2.498, 2.074, 21.083], [8.845, 8.846, 17.314], [7.715, 10.637, 17.144], [2.971, 8.594, 15.627], [1.35, 0.327, 21.505], [6.138, 10.315, 12.798], [2.497, 5.572, 21.081], [10.414, 3.825, 19.968], [1.653, 5.728, 16.043], [7.75, 5.577, 21.068], [3.795, 7.324, 21.454], [5.16, 7.326, 19.978], [3.775, 2.24, 17.372], [3.794, 0.325, 21.459], [9.947, 8.663, 15.642], [7.532, 7.535, 16.797], [0.142, 1.93, 16.324], [8.997, 2.076, 19.486], [4.81, 3.917, 17.888], [1.029, 5.574, 19.685], [5.158, 0.326, 19.981], [3.369, 5.564, 17.382], [7.614, 8.233, 13.806], [2.376, 7.536, 17.741], [10.109, 7.097, 17.789], [3.742, 9.08, 19.498], [4.426, 2.096, 15.547], [9.649, 4.886, 15.047], [2.426, 0.455, 17.26], [1.258, 7.984, 13.94], [6.272, 9.077, 19.685], [5.161, 3.825, 19.978], [7.918, 4.142, 14.673], [9.97, 4.075, 17.782], [6.274, 2.074, 19.691], [4.887, 7.226, 17.723], [10.415, 7.326, 19.967], [3.694, 9.22, 17.371], [9.047, 7.329, 21.436], [6.604, 0.324, 21.503], [7.749, 9.077, 21.07], [9.0, 5.578, 19.483], [1.222, 7.608, 16.076], [1.35, 3.826, 21.505], [9.045, 0.329, 21.446], [3.746, 2.073, 19.497], [6.488, 5.512, 14.672], [3.011, 8.998, 13.585], [2.584, 0.28, 14.069], [7.752, 2.075, 21.074], [10.412, 0.329, 19.971], [3.794, 3.821, 21.454], [9.684, 8.146, 13.534], [8.924, 1.877, 17.354], [6.274, 5.577, 19.684], [6.605, 3.829, 21.499], [1.352, 7.323, 21.499], [1.709, 3.158, 14.378], [9.045, 3.828, 21.439], [0.748, 3.896, 15.864], [3.746, 5.572, 19.498], [3.322, 2.121, 13.948], [1.028, 2.077, 19.689], [6.606, 7.328, 21.498], [5.466, 9.288, 16.259], [9.577, 5.585, 18.015], [0.935, 0.768, 17.037], [4.307, 5.769, 15.631], [10.245, 10.627, 17.853], [4.994, 5.02, 14.446], [10.127, 6.818, 12.185], [2.331, 3.664, 17.263], [6.179, 10.433, 16.966]]}, "run_times": ["melt and quench of 2 cells with the learned potential PET-MAD, 64 runs (152 atoms): 2,042 to 4,110 s each on 4 vCPUs (AMD EPYC, Intel Xeon).", "r²SCAN relaxation, 128 runs (152 atoms): 95 to 919 s each on 16 vCPUs (AMD EPYC, Intel Xeon).", "HSE06 single point, 4 runs (152 atoms): 384 to 696 s each on 16 vCPUs (AMD EPYC, Intel Xeon)."]}